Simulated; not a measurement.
{"formula": "IrO2", "space_group": "P4_2/mnm", "property": "surface energy and work function", "of": {"face": "(1 1 0)", "termination": "O, with Ir2O2 at 1.21 Å beneath it as cut"}, "method": {"name": "r²SCAN on a slab", "program": "dft", "known_error": "In our r²SCAN tests, work functions were 0.2 eV too low on average and up to 0.7 (37 faces of 16 crystals), and five elements' mean surface energies within 21% of measurement; compounds' are untested."}, "notes": ["The surface stress is rough: in our test on one face of a metal, it went from 0.8 to 1.9 N/m with the mesh and the thickness.", "The cut breaks 10.0 Ir–O (1.96 Å) bonds per nm², for the two new faces together.", "The slab is bare and stoichiometric. A learned potential (PET-OMat) chose its cut and starting positions, from which r²SCAN relaxed it. A reconstruction may have been missed, and no other thickness was tried.", "The values leave out spin–orbit coupling."], "structure": {"cell": {"a": 4.487, "c": 3.162}, "sites": [["Ir", "2a", 0, 0, 0], ["O", "4f", 0.3086, 0.3086, 0]], "relaxed_in": "r²SCAN", "starting_structure": "a measured one from the Crystallography Open Database", "slab": {"atoms": 30, "thickness_A": 15.9, "surface_cell": {"a": 3.16, "b": 6.35, "gamma": 90.0}}}, "values": {"surface_energy_J_per_m2": 1.78, "work_function_eV": 6.02, "tensile_surface_stress_averaged_over_directions_N_per_m": 1.3, "outer_atoms_move_out_from_slab_middle_A": {"O": -0.01}}, "ground_state": {"method": "r²SCAN", "program": "dft", "energy_above_hull_meV_per_atom": 0, "magnetic_order": "none"}, "run_times": {"this_property": ["The learned potential PET-OMat, first guess at the structure, which DFT may not use (6 atoms): 11 s on 4 vCPUs (AMD EPYC).", "The learned potential PET-OMat, screening and relaxations of candidate slabs, 3 runs (at most 112 atoms): from 48 s (1 face) to 2.8 min (13 faces) on 16 vCPUs, summing to 4.5 min.", "r²SCAN relaxation in a fixed cell, 3 runs (cell with vacuum): from 62 s (30 atoms, 72 k-points, 4 steps) to 2.3 min (18 atoms, 108 k-points, 8 steps) on 16 vCPUs, summing to 5.3 min.", "r²SCAN single point, 3 runs (cell with vacuum): from 27 s (30 atoms, 130 k-points) to 57 s (30 atoms, 162 k-points) on 16 vCPUs, summing to 1.9 min.", "r²SCAN single point, 3 runs (6 atoms): from 13 s (3,510 k-points) to 28 s (3,380 k-points) on 4 vCPUs (AMD EPYC), summing to 65 s.", "Together these used 3.2 vCPU-hours.", "These runs were for 3 cuts of its faces together."]}}